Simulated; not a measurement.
{"material": "amorphous Si₇₈P₂₂ oxide", "family": "silicate glasses and oxynitrides", "design": {"base": "Si", "second": "P", "second_percent": 22, "third": null, "third_percent": 0, "fourth": null, "fourth_percent": 0, "nitrogen": 0}, "nominal_atomic_percent": {"O": 67.85, "P": 7.07, "Si": 25.08}, "method": "One cell of this glass, which learned potentials quenched from the melt and DFT then relaxed. One cell's values scatter about the glass's. Springs kept the hot anions from pairing. So fast a quench leaves more disorder than a real glass has, and the composition may really crystallise or unmix. VASP then calculated the cells in r²SCAN+rVV10 at one k-point, without spin. A cell counts as relaxed if no force is over 0.15 eV/Å. A learned potential proposes how the ions follow a strain or a field, and directions in which it slides are pinned. That can leave one cell's modulus a fifth too high. The moduli are Voigt's averages, an upper bound. Neighbours are counted within 1.32 times the cation's usual distance to its three nearest anions, and their means are over the cations. The mean bond length averages each kind of bond's median. The formation energy is from the elements' crystals and molecules, whose runs had their own cutoff and k-meshes, with no correction. The electrons' responses are plain r²SCAN's. The spectrum is of independent electrons on a finer mesh, with the empty bands raised by HSE06's shift. Tauc's line is fitted where α is 30,000 to 200,000 per cm, and no gap is given where it ends well below the cells' lowest transitions. The index is at 633 nm, from ε∞ in a finite field, with that spectrum's dispersion.", "check_against_measurements": {"summary": "Against measurements on dense films and bulk glasses of oxides and oxynitrides, this method's mean error, and its root-mean-square error in a change, were: density 1% low and 5% (45 cases); Young's modulus 18% low and 21% (29 cases); index 1% high and 3% (34 cases); dielectric constant κ 3% low and 37% (76 cases); Tauc gap 13% low and 23% (31 cases, and 1 with no value). Over amorphous materials of all sorts, they were 1% high and 2% for 50 bond lengths, and 1% high and 13% for 53 coordination numbers. No formation energy or thermal conductivity was compared.", "properties": {"density": {"bar": "met", "least_change_taken_as_resolved": "12%"}, "Young's modulus": {"bar": "missed, with an error in a change of 21% (23% among films), against a bar of 11% and 64% for predicting no change", "least_change_taken_as_resolved": "26%"}, "refractive index": {"bar": "missed, with an error in a change of 4.1% among films, against a bar of 3.5% and 19% for predicting no change", "least_change_taken_as_resolved": "7%"}, "dielectric constant κ": {"bar": "missed, with an error in a change of 37% (45% among films), against a bar of 15% and 90% for predicting no change", "least_change_taken_as_resolved": "45%"}, "Tauc gap": {"bar": "missed, with an error in a change of 23%, against a bar of 9% and 39% for predicting no change", "least_change_taken_as_resolved": "26%"}, "mean bond length": {"bar": "missed, with an error in a change of 2.7% among films, against a bar of 2% and 22% for predicting no change", "least_change_taken_as_resolved": "4%"}, "mean coordination number": {"bar": "missed, with an error in a change of 13% (15% among films), against a bar of 10% and 69% for predicting no change", "least_change_taken_as_resolved": "17%"}}}, "atoms_in_the_cell": {"O": 70, "P": 8, "Si": 25}, "density_g_per_cm3": 2.352, "youngs_modulus_gpa": 64.884, "mean_coordination": 4.03, "mean_bond_length_angstrom": 1.598, "formation_energy_ev_per_atom": -2.786, "bulk_modulus_gpa": 35.562, "shear_modulus_gpa": 27.128, "failures": [], "structure_from_the_learned_potential": {"cubic_cell_side_angstrom": 11.392, "positions_angstrom": {"O": [[6.516, 10.421, 8.074], [8.433, 0.396, 9.442], [7.626, 8.522, 3.66], [0.952, 9.108, 4.875], [5.631, 3.363, 7.297], [11.191, 7.069, 0.812], [1.371, 0.384, 1.375], [0.112, 0.233, 4.551], [9.982, 2.035, 3.743], [8.949, 11.276, 4.507], [3.679, 2.641, 10.149], [5.186, 8.132, 4.353], [8.975, 9.582, 8.086], [0.411, 0.239, 9.564], [4.362, 5.035, 8.949], [8.669, 6.196, 7.229], [11.082, 10.154, 0.148], [7.737, 2.678, 8.271], [10.187, 8.633, 3.38], [11.065, 5.533, 5.896], [6.266, 5.912, 3.682], [11.155, 10.402, 6.852], [1.97, 2.907, 0.684], [4.201, 3.605, 4.116], [3.734, 6.177, 3.986], [10.835, 4.413, 3.522], [6.515, 10.368, 5.006], [10.415, 11.332, 2.376], [2.071, 9.833, 10.563], [3.266, 2.054, 6.192], [5.452, 0.97, 9.121], [6.802, 1.33, 6.396], [5.8, 2.454, 2.42], [7.774, 3.623, 5.897], [0.682, 6.813, 3.708], [11.338, 9.077, 9.104], [8.855, 7.452, 10.817], [3.142, 0.433, 8.247], [7.656, 3.391, 1.253], [10.24, 3.049, 1.493], [10.254, 2.004, 8.385], [9.174, 6.693, 4.708], [4.082, 6.519, 10.938], [8.784, 6.817, 2.019], [3.749, 4.985, 6.357], [1.113, 1.52, 7.316], [9.388, 5.109, 0.141], [10.523, 7.897, 6.803], [6.021, 5.951, 7.181], [7.08, 8.124, 6.287], [1.798, 4.61, 4.638], [0.996, 9.363, 2.351], [2.35, 4.9, 10.38], [4.729, 11.11, 6.628], [6.434, 7.541, 11.37], [4.787, 7.232, 2.043], [3.991, 0.221, 11.182], [5.135, 1.054, 4.382], [7.554, 9.499, 10.298], [0.855, 2.47, 2.897], [4.279, 9.055, 0.317], [9.036, 2.668, 10.572], [1.049, 2.783, 9.636], [2.184, 11.143, 6.006], [2.658, 6.945, 8.866], [7.136, 7.44, 8.957], [4.38, 9.859, 9.227], [5.346, 4.418, 0.824], [3.309, 1.637, 2.62], [5.949, 2.081, 11.389]], "P": [[7.047, 2.808, 6.859], [10.83, 3.024, 2.899], [6.104, 3.203, 1.099], [3.301, 5.947, 9.702], [5.106, 6.785, 3.518], [2.569, 1.001, 6.936], [7.51, 7.963, 10.36], [10.124, 0.398, 3.844]], "Si": [[4.57, 2.203, 3.456], [7.848, 10.393, 8.905], [0.285, 10.585, 1.569], [1.944, 1.801, 1.834], [0.381, 1.613, 8.749], [3.649, 10.1, 10.64], [2.273, 3.29, 10.54], [10.501, 9.21, 7.728], [4.855, 7.576, 0.475], [6.616, 8.791, 4.875], [5.812, 0.281, 5.597], [0.55, 10.138, 10.158], [9.043, 3.609, 0.459], [0.761, 10.525, 5.602], [8.854, 1.92, 9.16], [4.924, 11.058, 8.247], [0.428, 5.413, 4.472], [9.727, 6.637, 0.675], [4.738, 1.476, 10.453], [4.922, 4.823, 7.432], [8.917, 7.619, 3.404], [9.84, 6.572, 6.174], [3.392, 4.789, 4.807], [7.243, 6.941, 7.366], [0.382, 8.404, 3.516]]}}, "structure_relaxed_by_dft": {"cubic_cell_side_angstrom": 11.348, "positions_angstrom": {"O": [[6.495, 10.36, 8.055], [8.387, 0.408, 9.418], [7.584, 8.462, 3.631], [0.995, 8.988, 4.809], [5.588, 3.376, 7.32], [11.153, 7.196, 0.929], [1.365, 0.377, 1.372], [0.184, 0.168, 4.494], [9.957, 1.96, 3.81], [8.997, 11.128, 4.591], [3.636, 2.662, 10.059], [5.164, 8.098, 4.382], [8.972, 9.557, 8.061], [0.441, 0.238, 9.492], [4.332, 5.082, 8.948], [8.618, 6.121, 7.231], [11.003, 10.15, 0.124], [7.706, 2.698, 8.237], [10.143, 8.567, 3.379], [11.017, 5.451, 5.894], [6.233, 5.883, 3.71], [11.165, 10.307, 6.793], [1.9, 2.898, 0.637], [4.234, 3.61, 4.116], [3.706, 6.16, 3.999], [10.746, 4.349, 3.527], [6.527, 10.343, 4.971], [10.351, 11.264, 2.382], [2.065, 9.8, 10.563], [3.279, 2.013, 6.118], [5.437, 0.98, 9.069], [6.75, 1.355, 6.383], [5.839, 2.506, 2.389], [7.688, 3.652, 5.87], [0.66, 6.714, 3.666], [11.322, 9.021, 9.066], [8.819, 7.372, 10.794], [3.146, 0.425, 8.185], [7.55, 3.622, 1.098], [10.075, 2.951, 1.555], [10.205, 1.966, 8.298], [9.125, 6.626, 4.706], [4.021, 6.561, 10.92], [8.744, 6.731, 2.02], [3.68, 4.953, 6.364], [1.127, 1.491, 7.233], [9.573, 5.082, 0.163], [10.473, 7.818, 6.79], [5.952, 5.969, 7.142], [7.101, 8.104, 6.274], [1.783, 4.531, 4.598], [0.995, 9.32, 2.314], [2.314, 4.923, 10.347], [4.732, 11.044, 6.583], [6.406, 7.512, 11.338], [4.783, 7.215, 2.074], [3.971, 0.268, 11.137], [5.144, 1.049, 4.316], [7.565, 9.448, 10.274], [0.819, 2.444, 2.862], [4.295, 9.071, 0.368], [9.037, 2.676, 10.52], [1.027, 2.808, 9.523], [2.224, 11.048, 5.96], [2.615, 6.972, 8.847], [7.115, 7.399, 8.942], [4.359, 9.826, 9.212], [5.14, 4.423, 0.858], [3.32, 1.705, 2.556], [5.906, 2.162, 11.311]], "P": [[6.99, 2.829, 6.843], [10.742, 2.959, 2.922], [6.025, 3.283, 1.062], [3.258, 5.98, 9.687], [5.079, 6.758, 3.546], [2.576, 0.966, 6.864], [7.493, 7.916, 10.34], [10.117, 0.328, 3.87]], "Si": [[4.591, 2.226, 3.414], [7.834, 10.35, 8.876], [0.267, 10.54, 1.554], [1.928, 1.807, 1.802], [0.383, 1.604, 8.662], [3.641, 10.086, 10.631], [2.23, 3.308, 10.461], [10.485, 9.147, 7.688], [4.834, 7.574, 0.512], [6.608, 8.763, 4.866], [5.803, 0.29, 5.555], [0.553, 10.099, 10.115], [9.025, 3.632, 0.442], [0.816, 10.4, 5.542], [8.822, 1.924, 9.11], [4.906, 11.01, 8.209], [0.411, 5.338, 4.461], [9.741, 6.633, 0.709], [4.709, 1.515, 10.383], [4.868, 4.834, 7.427], [8.876, 7.549, 3.4], [9.791, 6.491, 6.17], [3.368, 4.757, 4.8], [7.211, 6.908, 7.346], [0.384, 8.306, 3.437]]}}, "run_times": ["melt and quench on the learned potential PET-MAD-S 1.6, 6 runs (96 to 103 atoms): 3,250 to 7,016 s each on 4 vCPUs (AMD EPYC, Intel Xeon).", "r²SCAN+rVV10 relaxation in VASP, 6 runs (96 to 103 atoms): 324 to 518 s each on 16 vCPUs (AMD EPYC, Intel Xeon).", "r²SCAN response to a field in VASP, 4 runs (96 to 103 atoms): 623 to 1,949 s each on 16 vCPUs (AMD EPYC, Intel Xeon).", "r²SCAN response to a field in VASP (again, by damped steps, as the Born charges had missed their sum rule), 3 runs (99 to 103 atoms): 948 to 2,749 s each on 16 vCPUs (AMD EPYC, Intel Xeon).", "r²SCAN+rVV10 force constants in VASP, 4 runs (96 to 103 atoms): 485 to 705 s each on 16 vCPUs (AMD EPYC, Intel Xeon).", "r²SCAN+rVV10 elastic constants in VASP, 6 runs (96 to 103 atoms): 597 to 1,178 s each on 16 vCPUs (AMD EPYC).", "HSE06 levels in VASP, 4 runs (96 to 103 atoms): 113 to 207 s each on 16 vCPUs (AMD EPYC, Intel Xeon).", "r²SCAN optical spectrum in VASP, 4 runs (96 to 103 atoms): 426 to 812 s each on 16 vCPUs (AMD EPYC, Intel Xeon)."]}